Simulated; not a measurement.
{"step": "SiH2Cl2* → SiHCl2* + H*", "face": "CoSi(100)", "about": "Part of a network of reactions for the thermal atomic layer deposition of CoSi on itself. The slab was cut from the crystal at rev-vdW-DF2's lattice (a = 4.419 Å), and is 7.5 Å thick, with its lowest 50% of atoms held and Co and Si outermost. In rev-vdW-DF2 it had the lowest surface energy, by only 1 to 3%, of 29 endings of 6 low-index faces that aren't polar, each in its smallest cell, at chemical potentials midway between those of the film's equilibria with its two neighbouring solids. In rev-vdW-DF2's tests of this slab with Cl, CO and an adatom, a finer k-mesh than the energies' moved an energy of adsorption by up to 0.008 eV (0.5%), a wider cell (where the site was the same) by 0.005 eV (0.3%), and more held layers by 0.01 eV (0.7%), where the percentages are of those energies' mean size. The clean slab has no moment in rev-vdW-DF2, but r²SCAN+rVV10 has a magnetic state that is 20 meV an atom lower, which isn't used.", "method": "Plane-wave PAW DFT in our DFT code. rev-vdW-DF2 made the structures and vibrations, from starts that learned potentials proposed, and r²SCAN+rVV10, optB88-vdW and RPBE are single points on those structures. optB88-vdW is close kin to rev-vdW-DF2, so their agreement shows little, and RPBE has no dispersion, so it binds large fragments too weakly. A star marks what is adsorbed. Each fragment is alone in its cell on a clean face, where a film that grows is crowded and rough. Energies are electronic, with no zero-point energy unless they say so. The slab is Co48Si48, with its lowest 48 atoms held, in a cell of 1.17 nm² by 25 Å, with a dipole correction. Its k-mesh is 2×2 shifted for structures and 3×3 for energies, which are extrapolated from a Gaussian smearing of 0.2 eV. Each energy had a search for lower electronic states. rev-vdW-DF2's also tested for a magnet, and the other methods have spin only where it found one. Wavenumbers are with the slab held still, so by the reduced mass the stretch of a bond to one of its atoms is too low, by up to about half where that atom is much the lighter. Reactants and products are each at their lowest found, and apart, from runs that aren't among those timed here. For a metal complex that any cycle doses, a whole silane, H2, O2, O3 and N2O, that is only among the forms in which it lands from the gas. Free molecules and solids were relaxed in rev-vdW-DF2 too, in cells and meshes of their own, and each method has one cutoff for them and the slab. Atoms count as bonded within 1.22 times the sum of their covalent radii plus 0.1 Å, and hollows of different stacking aren't told apart.", "search": "The learned potential PET-MAD began 18 scans and 40 guesses with the bonds half made, and refined the lowest, which it also tried at 24 other places. Another learned potential climbed from 32 copies of the lowest tops. DFT tried 1 of the lowest paths, and a lower one may exist. Moves between sites and conformers are taken to be faster than the step. One calculator jumped between all these structures, which is the likely cause of any warning on its trajectory's energy.", "known_errors": ["Against 15 barriers of small molecules on Ru, Rh, Ir and NiAl, derived from measurements (three are those of functionals that match molecular beams, one of them RPBE), the mean absolute error was 0.41 eV (46% of the mean size) in rev-vdW-DF2, 0.50 (55%) in r²SCAN+rVV10, 0.35 (39%) in optB88-vdW and 0.16 (18%) in RPBE. On average rev-vdW-DF2 put the 7 from the gas 0.56 eV (77%) too low, the 5 splittings on the surface 0.29 eV (31%) too low and the 3 recombinations 0.28 eV (22%) too high. In rev-vdW-DF2, 29 differences between them of over 0.2 eV (0.87 on average) were 58% off, and 86% had the right sign. So rev-vdW-DF2 missed our pass mark (0.2 eV and 25%, with differences under 50% off and 85% right in sign). RPBE met it. Trends between faces are barely tested. No measured case had a halogen, a precursor or a large ligand, or was on Mo or a silicide.", "A random 162 steps were searched again on PET-MAD alone, about three times as hard and from another seed. In rev-vdW-DF2 its top was over 0.1 eV lower (about 14% of a typical barrier) in 24, and that much higher in 11. Only 10 of the lower ones were converged saddles that lead to the products, and those were at most 0.5 eV lower.", "As a test of the program alone, VASP made r²SCAN+rVV10 single points on the same structures for 1099 steps of smaller fragments without spin. Its barriers differed from our DFT code's by a mean 0.004 eV (0.6% of their mean size), and by at most 0.03."], "outcome": "The top is a saddle that was converged on DFT's forces, with a negative curvature along its mode. DFT relaxations from its two sides gave the structures before and after it. Those could stop at 0.05 eV/Å, so either may be a shelf and no true minimum.", "top_above_the_reactants_eV": {"rev-vdW-DF2": 0.3, "r²SCAN+rVV10": 0.34, "optB88-vdW": 0.33, "RPBE": 0.32, "range": "0.04 eV, 12% of their mean size (0.04 eV without RPBE)"}, "top_above_the_free_molecule_eV": {"rev-vdW-DF2": -1.36, "r²SCAN+rVV10": -1.54, "optB88-vdW": -1.28, "RPBE": -0.4, "range": "1.14 eV, 100% of their mean size (0.26 eV without RPBE)", "signs": "agree"}, "reaction_energy_eV": {"rev-vdW-DF2": -0.08, "r²SCAN+rVV10": -0.15, "optB88-vdW": 0.06, "RPBE": 0.02, "range": "0.21 eV, of values near zero (0.21 eV without RPBE)", "signs": "differ"}, "rates": {"about": "By transition-state theory, at kT/h over the highest in free energy of the top and the two sides, with no tunnelling, diffusion or count of equivalent paths. Where two fragments meet, a constant is per site, and is to be multiplied by both coverages. The adsorbate's atoms vibrate harmonically on a rigid slab, with imaginary modes and those under 50 cm⁻¹ raised to that, which understates the entropy of what is loosely bound.", "°C": [200, 300, 400], "forward": {"rev-vdW-DF2_zero_point_change_to_the_top_eV": -0.07, "rev-vdW-DF2_prefactor_over_the_top_at_300_°C_per_s": "1.3e+13", "log10_rate_constant_per_s": {"rev-vdW-DF2": [10.6, 11.1, 11.4], "r²SCAN+rVV10": [10.2, 10.8, 11.2], "optB88-vdW": [10.3, 10.8, 11.2], "RPBE": [10.4, 10.9, 11.3], "range": [0.4, 0.3, 0.2], "range_without_RPBE": [0.4, 0.3, 0.2]}}, "backward": {"rev-vdW-DF2_zero_point_change_to_the_top_eV": -0.02, "rev-vdW-DF2_prefactor_over_the_top_at_300_°C_per_s": "2.0e+13", "log10_rate_constant_per_s": {"rev-vdW-DF2": [9.4, 10.2, 10.7], "r²SCAN+rVV10": [8.2, 9.2, 9.8], "optB88-vdW": [10.7, 11.2, 11.5], "RPBE": [10.3, 10.9, 11.3], "range": [2.5, 2.0, 1.7], "range_without_RPBE": [2.5, 2.0, 1.7]}}, "from_the_gas": {"about": "Of an ideal gas that is trapped at every collision, and then either leaves or takes this step, on 15 sites a nm².", "collisions_per_site_and_s_at_10_Pa": [8000.0, 7300.0, 6700.0], "log10_chance_per_collision": {"rev-vdW-DF2": [0.0, 0.0, 0.0], "r²SCAN+rVV10": [0.0, 0.0, 0.0], "optB88-vdW": [0.0, 0.0, 0.0], "RPBE": [-0.1, -0.3, -0.6], "range": [0.1, 0.3, 0.6], "range_without_RPBE": [0.0, 0.0, 0.0]}}}, "in_rev-vdW-DF2": {"apart": {"SiH2Cl2*": "Si to 1 Co; H to 1 Co; Cl to 1 Co", "SiHCl2*": "Si to 2 Co and 3 Si; H to 1 Co; Cl to 1 Co", "H*": "H to 1 Co and 1 Si"}, "along_the_path": {"before": {"eV_against_the_top_on_the_structures_mesh": -0.3, "parting_Si2–H4_Å": 1.87, "bonded": "Si to 1 Co; H to 1 Co; Cl to 1 Co"}, "top": {"eV_against_the_top_on_the_structures_mesh": 0.0, "parting_Si2–H4_Å": 2.65, "bonded": "Si to 1 Co; H to 1 Co; Cl to 1 Co"}, "after": {"eV_against_the_top_on_the_structures_mesh": -0.01, "parting_Si2–H4_Å": 2.77, "bonded": "Si to 1 Co; H to 2 Co; Cl to 1 Co"}}, "at_the_top": {"bonds_to_the_slab_Å": {"Si2–Co(s)": [2.23], "H4–Co(s)": [1.58], "Cl5–Co(s)": [2.39]}, "own_bonds_Å": {"Cl1–Si2": 2.11, "Si2–H3": 1.5, "Si2–Cl5": 2.27}, "bader_charge_e": -0.4, "bader_charges_e": {"Cl1": -0.73, "Si2": 1.84, "H3": -0.62, "H4": -0.22, "Cl5": -0.66}, "work_function_eV": {"clean": 4.79, "with_it": 5.17}, "d_band_centre_of_the_bonded_atoms_when_clean_eV": -1.05, "largest_move_of_a_slab_atom_Å": 0.2, "wavenumbers_cm-1": "380i 33 62 92 127 176 184 283 320 466 481 695 748 1579 2108", "structure_Å": "Cl1 0.00 0.00 3.18; Si2 -1.43 1.12 2.10; H3 -1.98 2.02 3.16; H4 0.61 2.08 0.71; Cl5 -3.15 -0.35 2.19; Co(s) -0.81 1.82 0.07; Co(s) -3.87 -1.14 0.05"}}, "doubts": ["Some of these results are doubtful; see the notes after them."], "notes_on_the_results": {"doubts": ["On PET-MAD the molecule broke as it landed in 21 of 112 tries, so it probably also has a faster way to split than this one."]}, "run_times": ["a search for a fragment's poses with the learned potential PET-MAD (101 atoms): 979 s on 16 vCPUs (AMD EPYC).", "a search for a step's saddles with the learned potential PET-MAD (101 atoms): 1,479 s on 16 vCPUs (AMD EPYC).", "rev-vdW-DF2 search for a saddle and its ends in our DFT code, with the learned potential PET-MAD choosing the steps (101 atoms): 419 s on 16 vCPUs (AMD EPYC).", "rev-vdW-DF2 relaxation of a slab in our DFT code (96 atoms): 26 s on 16 vCPUs (AMD EPYC).", "rev-vdW-DF2 single point on a slab in our DFT code, with a search for lower electronic states, 3 runs (96 to 101 atoms): 18 to 533 s each on 16 vCPUs (AMD EPYC).", "r²SCAN+rVV10 single point on a slab in our DFT code, with a search for lower electronic states, 2 runs (96 to 101 atoms): 173 to 214 s each on 16 vCPUs (AMD EPYC).", "optB88-vdW single point on a slab in our DFT code, with a search for lower electronic states, 2 runs (96 to 101 atoms): 42 to 62 s each on 16 vCPUs (AMD EPYC).", "RPBE single point on a slab in our DFT code, with a search for lower electronic states, 2 runs (96 to 101 atoms): 36 to 54 s each on 16 vCPUs (AMD EPYC).", "searches for saddles and their ends with a learned potential, and not DFT (101 atoms): 29 s on one shared H100.", "rev-vdW-DF2 force constants of an adsorbate by finite differences in our DFT code (101 atoms): 744 s on 16 vCPUs (AMD EPYC)."]}